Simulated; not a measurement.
{"formula": "Ti5Ge2Si2", "space_group": "Cmce", "property": "relaxed structure and formation energy", "method": {"name": "r²SCAN", "program": "dft", "known_error": "On alloys and other crystals with few anions or none in our tests, it missed measured formation enthalpies by 0.05 eV per atom and volumes by 1.5% on average. Its competing phases and elements may have used any of our builds. Put on one zero, their energies agreed within 0.13 meV per atom in nine of ten, but about one magnetic run in fifty ended in another state."}, "notes": ["A learned potential took the relaxation's first steps, and DFT finished it. No distortion of lower symmetry was looked for, except any that an order of spins or orbitals brings, so the crystal may be unstable against one.", "The hull is built from a list of measured and predicted phases of these elements, in the same method. Most of those were relaxed by a learned potential and then loosely by DFT, which in a few left the potential's cell as it was.", "In our tests the cohesive energies of 22 transition metals missed by 0.4 eV per atom on average, and a compound carries its elements' errors in proportion.", "The states at the Fermi level are averaged over about 0.1 eV.", "A label such as Ti1 counts that element's sites, in the structure's order.", "The formation energy is relative to ω-Ti (lower in r²SCAN than its usual form), diamond Ge and diamond Si.", "Our list of phases has no other structure of this formula, so none was compared."], "caution": "Some of these results are doubtful; see the notes after them.", "values": {"formation_energy_eV_per_atom": -0.753, "energy_above_hull_meV_per_atom": 25, "cohesive_energy_eV_per_atom": 5.26, "band_gap_eV": 0.0, "states_at_fermi_level_per_eV_per_atom": 0.67, "unenhanced_sommerfeld_coefficient_mJ_per_K2_per_mol_of_atoms": 1.57, "density_g_per_cm3": 5.13, "volume_Å3_per_atom": 15.85, "magnetic_order": "ferromagnetic", "kind_of_order_is_decided_in_this_method": false, "net_moment_μB_per_formula_unit": 0.87, "dimensions_of_bonding": 3, "is_polar": false, "nearest_neighbours_Å": {"Si–Si": 2.41, "Ti–Si": 2.56, "Ti–Ge": 2.6}, "neighbours": {"Ti1": "4 Si (2 at 2.62 and 2 at 2.64 Å), 2 Ge at 2.65 Å and 8 Ti (4 at 3.00 and 4 at 3.02 Å)", "Ti2": "3 Si (1 at 2.56, 1 at 2.61 and 1 at 2.63 Å), 3 Ge (1 at 2.60, 1 at 2.65 and 1 at 2.67 Å) and 9 Ti at 3.00 to 3.53 Å", "Ge": "7 Ti (2 at 2.60, 3 at 2.65 and 2 at 2.67 Å)", "Si": "1 Si at 2.41 Å and 8 Ti at 2.56 to 2.64 Å"}, "shortest_distances_of_other_pairs_Å": {"Ge–Ge": 3.5, "Ge–Si": 3.73}, "lowest_mixture_of_other_formulas": [{"formula": "Ti5Ge4", "space_group": "Pnma", "share_of_atoms": 0.5, "formation_energy_eV_per_atom": -0.737, "structure_is_from": "the Materials Project"}, {"formula": "Ti5Si4", "space_group": "P4_12_12", "share_of_atoms": 0.5, "formation_energy_eV_per_atom": -0.819, "structure_is_from": "the Materials Project"}], "energy_above_that_mixture_meV_per_atom": 25}, "structure": {"cell": {"a": 12.778, "b": 6.72, "c": 6.643}, "sites": [["Ti", "4a", 0, 0, 0], ["Ti", "16g", 0.1326, 0.1684, 0.3305], ["Ge", "8d", 0.2072, 0, 0], ["Si", "8f", 0, 0.1279, 0.6271]], "relaxed_in": "r²SCAN", "before_relaxation": {"source": "a calculated one from the Alexandria database", "space_group": "Cmce", "cell": {"a": 12.864, "b": 6.736, "c": 6.645}, "sites": [["Ti", "4a", 0, 0, 0], ["Ti", "16g", 0.1321, 0.1689, 0.3304], ["Ge", "8d", 0.2081, 0, 0], ["Si", "8f", 0, 0.1282, 0.6275]]}}, "notes_on_the_results": {"notes": ["In a separate calculation of its elastic constants at 0 K, a strain lowered the structure's energy, so it came out mechanically unstable. These values are for it undistorted.", "The relaxed crystal is itself among the listed phases, one from Alexandria.", "The magnetic order is undecided, since the lowest states are too close to rank with confidence. DFT often gives a metal weak moments that the real one lacks, so this one's may not be real."]}, "run_times": {"relaxation_and_ground_state": ["The learned potential PET-MAD, first guess at the structure, which DFT may not use (18 atoms): 19 s on 4 vCPUs (AMD EPYC).", "r²SCAN single point, 11 runs (18 atoms): from 13 s (128 k-points, light settings) to 2.5 min (320 k-points, spin-polarised) on 4 vCPUs, summing to 10 min.", "r²SCAN single point, 2 runs (18 atoms, 128 k-points, spin-polarised, light settings): 22 to 24 s each on 16 vCPUs (AMD EPYC).", "r²SCAN relaxation, 2 runs (18 atoms): 25 s (320 k-points, 4 steps) and 53 s (128 k-points, spin-polarised, 5 steps) on 16 vCPUs.", "r²SCAN relaxation (18 atoms, 128 k-points, 5 steps): 36 s on 4 vCPUs (AMD EPYC).", "r²SCAN single point with band energies (18 atoms, 320 k-points, bands at 137 k-points, spin-polarised): 48 s on 16 vCPUs (AMD EPYC).", "Together these used 90 vCPU-minutes."]}}